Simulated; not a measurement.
{"formula": "Cs6Au2I3Br", "space_group": "C2/m", "property": "Mössbauer parameters", "of": {"nucleus": "197Au"}, "method": {"name": "r²SCAN+rVV10", "program": "dft", "known_error": "Those of linear gold(I) were 11 to 38% too small, and those of square-planar gold(III) up to 1.9 mm/s off, most of all where the measured one is near zero."}, "notes": ["Spin–orbit coupling is left out, which can move the gradients at and beside Au and I. In our tests it moved some heavy elements' by next to nothing, and Bi's in Bi₂Se₃ by over half.", "The line was fitted to shifts from −1.47 to +2.45 mm/s, so one outside that range may be further off.", "The remaining notes are on the crystal's structure and ground state.", "In our tests on compounds of Rh, Ir, Pd, Pt or Au with oxygen or a halogen, the gap in r²SCAN+rVV10 was typically 30 to 50% narrower than HSE06's, which may itself be too wide."], "values": {"sites": {"Au": {"isomer_shift_mm_per_s": null, "quadrupole_splitting_mm_per_s": -0.13, "Vzz_1e21_V_per_m2": -1.26, "asymmetry": 0.0, "Vzz_axis": "at 57° to its shortest bond (to Cs)"}}}, "structure": {"cell": {"a": 9.091, "b": 15.747, "c": 9.08, "beta": 109.5}, "sites": [["Cs", "4i", 0.2435, 0, 0.231], ["Cs", "8j", 0.2439, 0.3332, 0.2313], ["Au", "4g", 0, 0.1667, 0], ["I", "2c", 0, 0, 0.5], ["I", "4h", 0, 0.3335, 0.5], ["Br", "2b", 0, 0.5, 0]], "relaxed_in": "r²SCAN+rVV10", "starting_structure": "a calculated one from the Alexandria database"}, "ground_state": {"method": "r²SCAN+rVV10", "program": "dft", "energy_above_hull_meV_per_atom": 69, "magnetic_order": "none"}, "notes_on_the_results": {"notes": ["The parameters are for atoms at rest. Velocities are for the γ ray of 77.3 keV. The splitting has the sign of eQVzz, for the ground level's tabulated quadrupole moment Q of +547 mb (Stone, IAEA, INDC(NDS)-0833, 2021).", "At Au the isomer shift comes out as +8.64 mm/s.", "By Löwdin's projections in the DFT code, Au's d orbitals hold 9.84 electrons, and dxy + dx²−y² − (dxz + dyz)/2 − dz² is −0.01, with z along the axis of Vzz. These counts move charge from anions to cations, so they compare only between sites with like neighbours, and to about 0.03 electron. A positive imbalance makes Vzz more positive, but uneven p orbitals, which aren't counted, often outweigh it.", "The isomer shift is against a source in Pt, from the density at the nucleus by a straight line that is fitted to the measured shifts of 12 sites. It misses those by nearly a fifth of their range, so the shift isn't given as a value."]}, "run_times": {"this_property": ["r²SCAN+rVV10 single point with electric field gradients (12 atoms, 4×4×4 k-mesh): 68 s on 4 vCPUs (Intel Xeon).", "r²SCAN+rVV10 single point (12 atoms, 4×4×4 k-mesh): 38 s on 16 vCPUs (Intel Xeon).", "Together these used 15 vCPU-minutes."]}}